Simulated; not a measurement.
{"formula": "Ba2SnSb2", "space_group": "Cmc2_1", "property": "refractive index and optical absorption", "method": {"name": "r²SCAN+rVV10 by independent particles, moved to HSE06's gap, without excitons, local fields, phonons or spin–orbit coupling", "program": "dft", "known_error": "In our tests on 54 crystals with direct gaps over 1.2 eV, it missed the refractive index measured below the gap by 3% on average, while Abbe numbers were about a quarter too high, and absorption near the edge was often only half the measured."}, "notes": ["If p, d or f levels of Sb form a band edge, spin–orbit coupling mixes them, which can brighten a weak or forbidden transition, though not one that parity forbids.", "Coordinates of k are in the reciprocal axes of the conventional cell."], "caution": "Some of these results are doubtful; see the notes after them.", "structure": {"cell": {"a": 4.597, "b": 22.332, "c": 7.39}, "sites": [["Ba", "4a", 0, 0.033, 0], ["Ba", "4a", 0, 0.1961, 0.3163], ["Sn", "4a", 0, 0.3924, 0.2031], ["Sb", "4a", 0, 0.1843, 0.7979], ["Sb", "4a", 0, 0.4197, 0.8265]], "relaxed_in": "r²SCAN+rVV10", "starting_structure": "a calculated one from the Alexandria database"}, "values": {"refractive_index_at_long_wavelengths": 3.66, "electronic_permittivity": 13.4, "refractive_index_at_589_nm": 4.0, "refractive_index_at_589_nm_by_polarisation": {"along a": 4.0, "along b": 3.87, "along c": 4.14}, "birefringence_at_long_wavelengths": 0.368, "birefringence_at_589_nm": 0.276, "abbe_number": null, "onset_of_direct_absorption_at_1_per_μm_eV": 0.86, "onset_above_band_gap_eV": 0.46, "onset_of_direct_absorption_at_10_per_μm_eV": 1.62, "direct_absorption_at_589_nm_per_μm": 30, "efficiency_of_an_ideal_solar_cell_0.5_μm_thick_by_direct_absorption_percent": 7.2}, "ground_state": {"method": "r²SCAN+rVV10", "program": "dft", "energy_above_hull_meV_per_atom": 3, "magnetic_order": "none"}, "notes_on_the_results": {"notes": ["Every transition is moved up by 0.16 eV, which makes the least direct gap 0.86 eV, as in HSE06. The band gap in HSE06 is 0.40 eV, and without phonons nothing is absorbed between the two.", "The transition across r²SCAN+rVV10's least direct gap, at a point near k = (0, 1, 0.3), is weak: its Kane energy 2|p|²/m is 0.61 eV, as a mean over polarisations (0.00 along a, 1.0 along b and 0.82 along c). That is summed over the 2 transitions within about 0.03 eV of the lowest. The first transition at that point whose mean Kane energy is 1 eV or more lies 0.88 eV higher.", "The polarisations' onsets lie close together: their spread, from where one reaches 1 per μm to where all do, is 0.01 eV.", "Up to 8 eV, the mean ε₂, smoothed, has peaks of 15 at 2.4 eV and 15 at 3.2 eV.", "Light of 589 nm lies above the direct gap, so the index there is the real part of a complex one, which we haven't tested and which can change fast with the wavelength. The mean index doesn't rise from 656 nm to 486, where it is 4.21 and 3.64, so it has no Abbe number.", "Sunlight (AM1.5G) offers 67.0 mA/cm² above the band gap of 0.40 eV, of which a film 500 nm thick on a mirror, with no reflection at its front, absorbs 52.1 by direct transitions. With only the radiative loss of a perfect absorber with that gap, a film's efficiency would be 7.2%.", "Spin–orbit coupling, which is left out, narrows the least direct gap by 0.06 eV, and may move the onsets by as much.", "The onsets share the error of HSE06's gap. In our tests on 27 semiconductors to which it gave under 1 eV, HSE06 missed the measured gap by 0.2 eV on average.", "The remaining notes are on the crystal's structure and ground state.", "In r²SCAN+rVV10, a gap as narrow as this crystal's is often half the real one, or less."]}, "run_times": {"this_property": ["HSE06 single point with band energies, 3 runs (10 atoms, 36 k-points): from 54 s (bands at 7 k-points) to 60 s (bands at 8 k-points) on 16 vCPUs (AMD EPYC), summing to 2.9 min.", "r²SCAN+rVV10 single point with independent-particle optics, 2 runs (10 atoms, 135 k-points): 90 s (1 k-point for the optics, 38 empty bands) and 21 min (84 empty bands) on 4 vCPUs (AMD EPYC).", "Together these used 2.3 vCPU-hours."]}}